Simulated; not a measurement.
{"formula": "La4CuO7", "space_group": "C2/m", "property": "vacancy", "of": {"defect": "La vacancy", "charge": 0}, "method": {"name": "r²SCAN supercell, relaxed in a fixed cell", "program": "dft", "known_error": "In 25 pure metals the vacancy's energy was 0.3 eV from the measured one on average and up to 1.1 eV off, and five vacancies other than O's in compounds with a gap were 0.2 to 1.1 eV too low; no alloy or metallic compound was checked, and of magnetic compounds only two oxides, whose O vacancies were 0.3 and 0.9 eV too high."}, "notes": ["Only the neutral defect was calculated, though in a crystal with a gap a charged one may cost less.", "An element's sites are numbered in the order in which the structure lists them.", "The remaining notes are on the crystal's structure and ground state.", "r²SCAN can choose the wrong magnetic order, or give one to a crystal that really has none."], "caution": "The crystal's structure or ground state is in some doubt; see the notes after the results.", "structure": {"cell": {"a": 13.37, "b": 4.047, "c": 9.219, "beta": 133.11}, "sites": [["La", "4i", 0.2551, 0, 0.8482], ["La", "4i", 0.4177, 0, 0.6185], ["Cu", "2a", 0, 0, 0], ["O", "2b", 0, 0.5, 0], ["O", "4i", 0.0823, 0, 0.894], ["O", "4i", 0.2046, 0, 0.5559], ["O", "4i", 0.3669, 0, 0.2987]], "relaxed_in": "r²SCAN", "starting_structure": "a calculated one, made by putting other elements into a structure from the Materials Project or the Crystallography Open Database and relaxing it with the learned potential PET-OMat"}, "values": {"formation_energy_with_its_atom_put_in_its_element_eV": null, "element_as": null, "change_of_net_moment_muB": null}, "ground_state": {"method": "r²SCAN", "program": "dft", "energy_above_hull_meV_per_atom": 0, "magnetic_order": "antiferromagnetic"}, "notes_on_the_results": {"notes": ["Its energy isn't settled. It changes the moments of atoms over 5.1 Å away by up to 0.5 μB, so the supercell has left the crystal's magnetic state. In a supercell of 96 atoms that repeats every 10.6 Å, the calculation gave 10.39 eV for the vacancy on La1, against double hcp La (space group P6_3/mmc). That is after 0.29 eV was taken off, by an estimate, for electrons or holes that crowd the bands. The cell's net moment changed by 0.28 μB. A lone vacancy's energy in this crystal may be very different, so nothing here counts as a value. A learned potential (PET-OMat) gave DFT its first guess. Eight further starting structures for DFT, on one of the sites, had a new bond between two of the vacancy's anions, or one anion moved into the empty site. Those gave no clearly lower form.", "The remaining notes are on the crystal's structure and ground state.", "Without a U, the gap in r²SCAN of a compound with moments on an open d shell can be several times too narrow."]}, "run_times": {"this_property": ["The learned potential PET-OMat, relaxations of a supercell with a vacancy (95 atoms, 2 defect positions): 65 s on 16 vCPUs (AMD EPYC).", "r²SCAN relaxation in a fixed cell, 15 runs (4 k-points, spin-polarised): from 67 s (96 atoms, 5 steps) to 5.8 min (95 atoms, 20 steps) on 16 vCPUs (AMD EPYC), summing to 51 min.", "r²SCAN single point, 22 runs (spin-polarised): from 14 s (24 atoms, 48 k-points) to 3.1 min (95 atoms, 12 k-points) on 16 vCPUs (AMD EPYC), summing to 28 min.", "r²SCAN single point (24 atoms, 16 k-points, spin-polarised): 22 s on 4 vCPUs (AMD EPYC).", "Together these used 21 vCPU-hours.", "Its runs, timed or not, include those on the perfect crystal, but not any shared ones behind its element's energy."]}}